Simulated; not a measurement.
{"formula": "CoPd4Zn5", "space_group": "P4/mmm", "property": "Bader charges", "method": {"name": "r²SCAN, with Bader's analysis of the density", "program": "our DFT code", "known_error": "In our tests on over 100 crystals, our DFT code's and VASP's mean charges of an element differed by 0.01 e in the median, and by about 0.3 e at most, in perchlorates, where our DFT code's match a calculation with all the electrons."}, "notes": ["Sites are numbered by element in the order of the structure's list, and are given only where an element's atoms differ by 0.05 e or more.", "A Bader charge is not an oxidation state: in a salt it's usually smaller, and in an alloy it also counts how the atoms share the space.", "Our own script averages the atoms' charges, and gives any maximum of the density on a bond between two like atoms of a non-metal or metalloid to those atoms.", "Electrons between the atoms, as in an electride, count as an atom's unless the density has a maximum there.", "The remaining notes are on the crystal's structure and ground state.", "r²SCAN puts the magnetic metals Cr, Fe and Co too low in energy beside many of their compounds, so one that has been made can seem unstable, most of all where that element is among its competing phases.", "r²SCAN can give a metal moments that are too large, or that the real one lacks, and can choose the wrong order."], "structure": {"cell": {"a": 2.999, "c": 15.041}, "sites": [["Co", "1a", 0, 0, 0], ["Pd", "2g", 0, 0, 0.1942], ["Pd", "2g", 0, 0, 0.3982], ["Zn", "1d", 0.5, 0.5, 0.5], ["Zn", "2h", 0.5, 0.5, 0.0891], ["Zn", "2h", 0.5, 0.5, 0.2948]], "relaxed_in": "r²SCAN", "starting_structure": "a calculated one from the Alexandria database"}, "values": {"mean_charges_e": {"Co": -0.07, "Pd": -0.48, "Zn": 0.4}, "charges_of_unlike_sites_e": {"Zn1": 0.48, "Zn2": 0.27, "Zn3": 0.48}, "mean_basin_volumes_Å3": {"Co": 12.5, "Pd": 16.6, "Zn": 11.3}}, "ground_state": {"method": "r²SCAN", "program": "our DFT code", "energy_above_hull_meV_per_atom": 34, "magnetic_order": "antiferromagnetic"}, "run_times": {"this_property": ["Our DFT code, r²SCAN single point with Bader charges (20 atoms, 324 k-points, spin-polarised): 45 s on 16 vCPUs (AMD EPYC)."]}}